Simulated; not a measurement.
{"step": "SiCl4* → SiCl3* + Cl*", "face": "Mo₃Si(110)", "about": "Part of a network of reactions for the thermal atomic layer deposition of Mo3Si on itself. The slab was cut from the crystal at rev-vdW-DF2's lattice (a = 4.891 Å), and is 6.7 Å thick, with its lowest 44% of atoms held and Si outermost. In rev-vdW-DF2 it had the lowest surface energy of 15 endings of 5 low-index faces that aren't polar, each in its smallest cell, at chemical potentials midway between those of the film's equilibria with its two neighbouring solids. In rev-vdW-DF2's tests of this slab with Cl, CO and an adatom, a finer k-mesh than the energies' moved an energy of adsorption by up to 0.008 eV (0.5%), a wider cell (where the site was the same) by 0.005 eV (0.3%), and more held layers by 0.05 eV (3.1%), where the percentages are of those energies' mean size.", "method": "Plane-wave PAW DFT in our DFT code. rev-vdW-DF2 made the structures and vibrations, from starts that learned potentials proposed, and r²SCAN+rVV10, optB88-vdW and RPBE are single points on those structures. optB88-vdW is close kin to rev-vdW-DF2, so their agreement shows little, and RPBE has no dispersion, so it binds large fragments too weakly. A star marks what is adsorbed. Each fragment is alone in its cell on a clean face, where a film that grows is crowded and rough. Energies are electronic, with no zero-point energy unless they say so. The slab is Mo48Si24, with its lowest 32 atoms held, in a cell of 1.35 nm² by 25 Å, with a dipole correction. Its k-mesh is 2×2 shifted for structures and 3×3 shifted for energies, which are extrapolated from a Gaussian smearing of 0.2 eV. Each energy had a search for lower electronic states. rev-vdW-DF2's also tested for a magnet, and the other methods have spin only where it found one. Wavenumbers are with the slab held still, so by the reduced mass the stretch of a bond to one of its atoms is too low, by up to about half where that atom is much the lighter. Reactants and products are each at their lowest found, and apart, from runs that aren't among those timed here. For a metal complex that any cycle doses, a whole silane, H2, O2, O3 and N2O, that is only among the forms in which it lands from the gas. Free molecules and solids were relaxed in rev-vdW-DF2 too, in cells and meshes of their own, and each method has one cutoff for them and the slab. Atoms count as bonded within 1.22 times the sum of their covalent radii plus 0.1 Å, and hollows of different stacking aren't told apart.", "search": "The learned potential PET-MAD began 18 scans and 40 guesses with the bonds half made, and refined the lowest. Another learned potential climbed from 32 copies of the lowest tops. DFT tried 1 of the lowest paths, and a lower one may exist. Moves between sites and conformers are taken to be faster than the step. One calculator jumped between all these structures, which is the likely cause of any warning on its trajectory's energy.", "known_errors": ["Against 15 barriers of small molecules on Ru, Rh, Ir and NiAl, derived from measurements (three are those of functionals that match molecular beams, one of them RPBE), the mean absolute error was 0.41 eV (46% of the mean size) in rev-vdW-DF2, 0.50 (55%) in r²SCAN+rVV10, 0.35 (39%) in optB88-vdW and 0.16 (18%) in RPBE. On average rev-vdW-DF2 put the 7 from the gas 0.56 eV (77%) too low, the 5 splittings on the surface 0.29 eV (31%) too low and the 3 recombinations 0.28 eV (22%) too high. In rev-vdW-DF2, 29 differences between them of over 0.2 eV (0.87 on average) were 58% off, and 86% had the right sign. So rev-vdW-DF2 missed our pass mark (0.2 eV and 25%, with differences under 50% off and 85% right in sign). RPBE met it. Trends between faces are barely tested. No measured case had a halogen, a precursor or a large ligand, or was on Mo or a silicide.", "A random 162 steps were searched again on PET-MAD alone, about three times as hard and from another seed. In rev-vdW-DF2 its top was over 0.1 eV lower (about 14% of a typical barrier) in 24, and that much higher in 11. Only 10 of the lower ones were converged saddles that lead to the products, and those were at most 0.5 eV lower.", "As a test of the program alone, VASP made r²SCAN+rVV10 single points on the same structures for 1099 steps of smaller fragments without spin. Its barriers differed from our DFT code's by a mean 0.004 eV (0.6% of their mean size), and by at most 0.03."], "outcome": "The top is a saddle that was converged on DFT's forces, with a negative curvature along its mode. DFT relaxations from its two sides gave the structures before and after it. Those could stop at 0.05 eV/Å, so either may be a shelf and no true minimum. It's the highest point of a path of several stages, not all of which DFT followed. The reactants are still whole on both sides of this saddle, so it only changes how they're bound. A further search went on from there towards the products, and its top lies 0.92 eV lower in rev-vdW-DF2.", "top_above_the_reactants_eV": {"rev-vdW-DF2": 0.26, "r²SCAN+rVV10": 0.35, "optB88-vdW": 0.33, "RPBE": 0.62, "range": "0.36 eV, 92% of their mean size (0.09 eV without RPBE)"}, "top_above_the_free_molecule_eV": {"rev-vdW-DF2": -0.17, "r²SCAN+rVV10": -0.12, "optB88-vdW": -0.21, "RPBE": 0.92, "range": "1.13 eV, 318% of their mean size (0.09 eV without RPBE)", "signs": "differ, but only by RPBE's"}, "reaction_energy_eV": {"rev-vdW-DF2": -1.21, "r²SCAN+rVV10": -1.04, "optB88-vdW": -1.14, "RPBE": -0.78, "range": "0.43 eV, 41% of their mean size (0.17 eV without RPBE)", "signs": "agree"}, "rates": {"about": "By transition-state theory, at kT/h over the highest in free energy of the top and the two sides, with no tunnelling, diffusion or count of equivalent paths. Where two fragments meet, a constant is per site, and is to be multiplied by both coverages. The adsorbate's atoms vibrate harmonically on a rigid slab, with imaginary modes and those under 50 cm⁻¹ raised to that, which understates the entropy of what is loosely bound.", "°C": [200, 300, 400], "forward": {"rev-vdW-DF2_zero_point_change_to_the_top_eV": -0.02, "rev-vdW-DF2_prefactor_over_the_top_at_300_°C_per_s": "9.4e+11", "log10_rate_constant_per_s": {"rev-vdW-DF2": [9.4, 9.9, 10.2], "r²SCAN+rVV10": [8.4, 9.1, 9.5], "optB88-vdW": [8.7, 9.3, 9.7], "RPBE": [5.6, 6.7, 7.5], "range": [3.8, 3.2, 2.7], "range_without_RPBE": [1.0, 0.8, 0.7]}}, "backward": {"rev-vdW-DF2_zero_point_change_to_the_top_eV": 0.01, "rev-vdW-DF2_prefactor_over_the_top_at_300_°C_per_s": "2.7e+12", "log10_rate_constant_per_s": {"rev-vdW-DF2": [-3.3, -0.5, 1.4], "r²SCAN+rVV10": [-2.5, 0.1, 2.0], "optB88-vdW": [-3.3, -0.5, 1.4], "RPBE": [-2.6, 0.0, 1.9], "range": [0.8, 0.6, 0.6], "range_without_RPBE": [0.8, 0.6, 0.6]}}, "from_the_gas": {"about": "Of an ideal gas that is trapped at every collision, and then either leaves or takes this step, on 15 sites a nm².", "collisions_per_site_and_s_at_10_Pa": [6200.0, 5600.0, 5200.0], "log10_chance_per_collision": {"rev-vdW-DF2": [-2.3, -2.4, -2.5], "r²SCAN+rVV10": [-2.8, -2.9, -2.9], "optB88-vdW": [-1.9, -2.1, -2.2], "RPBE": [-13.9, -12.0, -10.6], "range": [12.0, 9.9, 8.4], "range_without_RPBE": [0.9, 0.8, 0.7]}}}, "in_rev-vdW-DF2": {"apart": {"SiCl4*": "no bond to the slab", "Cl*": "Cl to 1 Mo and 1 Si", "SiCl3*": "Si to 1 Mo; Cl to 1 Mo"}, "along_the_path": {"before": {"eV_against_the_top_on_the_structures_mesh": -0.25, "parting_Si2–Cl5_Å": 2.05, "bonded": "no bond to the slab"}, "top": {"eV_against_the_top_on_the_structures_mesh": 0.0, "parting_Si2–Cl5_Å": 2.14, "bonded": "Cl to 1 Mo (×2)"}, "after": {"eV_against_the_top_on_the_structures_mesh": -1.22, "parting_Si2–Cl5_Å": 2.37, "bonded": "Cl to 1 Mo (×3); Si to 1 Si"}}, "at_the_top": {"bonds_to_the_slab_Å": {"Cl3–Mo(s)": [2.75], "Cl5–Mo(s)": [2.66]}, "own_bonds_Å": {"Cl1–Si2": 2.07, "Si2–Cl3": 2.12, "Si2–Cl4": 2.07, "Si2–Cl5": 2.14}, "bader_charge_e": -0.25, "bader_charges_e": {"Cl1": -0.71, "Si2": 2.58, "Cl3": -0.71, "Cl4": -0.71, "Cl5": -0.7}, "work_function_eV": {"clean": 4.7, "with_it": 4.76}, "d_band_centre_of_the_bonded_atoms_when_clean_eV": -0.28, "largest_move_of_a_slab_atom_Å": 0.1, "wavenumbers_cm-1": "99i 32 43 55 79 91 117 138 178 206 217 287 467 489 534", "structure_Å": "Cl1 0.00 0.00 3.10; Si2 -2.04 -0.20 2.84; Cl3 -2.72 -2.11 2.25; Cl4 -2.70 -0.20 4.80; Cl5 -3.30 1.38 2.12; Mo(s) -2.64 -1.98 -0.49; Mo(s) -3.49 1.07 -0.52"}}, "notes": ["SiCl4* is taken as it lands from the gas, with no full bond from its Si to the slab. A form with one may be much lower, and may be the one in which it lands on another face.", "In RPBE the reactant lies above the free molecule at this structure, so that method's rates here mean little."], "run_times": ["a search for a fragment's poses with the learned potential PET-MAD (77 atoms): 465 s on 16 vCPUs (AMD EPYC).", "a search for a step's saddles with the learned potential PET-MAD, 2 runs (77 atoms): 481 to 1,714 s each on 16 vCPUs (AMD EPYC).", "rev-vdW-DF2 search for a saddle and its ends in our DFT code, with the learned potential PET-MAD choosing the steps, 2 runs (77 atoms): 429 to 690 s each on 16 vCPUs (AMD EPYC).", "rev-vdW-DF2 relaxation of a slab in our DFT code (72 atoms): 31 s on 16 vCPUs (AMD EPYC).", "rev-vdW-DF2 single point on a slab in our DFT code, with a search for lower electronic states, 3 runs (72 to 77 atoms): 15 to 410 s each on 16 vCPUs (AMD EPYC).", "r²SCAN+rVV10 single point on a slab in our DFT code, with a search for lower electronic states, 2 runs (72 to 77 atoms): 108 to 191 s each on 16 vCPUs (AMD EPYC).", "optB88-vdW single point on a slab in our DFT code, with a search for lower electronic states, 2 runs (72 to 77 atoms): 43 to 79 s each on 16 vCPUs (AMD EPYC).", "RPBE single point on a slab in our DFT code, with a search for lower electronic states, 2 runs (72 to 77 atoms): 35 to 55 s each on 16 vCPUs (AMD EPYC).", "searches for saddles and their ends with a learned potential, and not DFT (77 atoms): 16 s on one shared H100.", "rev-vdW-DF2 force constants of an adsorbate by finite differences in our DFT code (77 atoms): 651 s on 16 vCPUs (AMD EPYC)."]}